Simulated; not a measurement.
{"formula": "AsS", "space_group": "P2_12_12_1", "property": "electric field gradients and quadrupole couplings", "method": {"name": "r²SCAN+rVV10", "program": "dft", "known_error": "In our tests on 74 crystals, 83 quadrupole couplings of various elements lay typically 10% from the measured ones, and within 25% four times in five, though small ones can be far off."}, "notes": ["The gradients are for atoms at rest. Vzz is the tensor's principal value of largest size. A coupling is the size of eQVzz/h, for the isotope's tabulated quadrupole moment Q (Stone, IAEA, INDC(NDS)-0833, 2021). A site's number counts its element's sites in the structure's order.", "The remaining notes are on the crystal's structure and ground state.", "The gap in r²SCAN+rVV10 is typically 20 to 30% too narrow, by our tests."], "caution": "The crystal's structure or ground state is in some doubt; see the notes after the results.", "values": {"sites": {"As1": {"Vzz_1e21_V_per_m2": 15.6, "asymmetry": 0.8, "Vzz_axis": "at 37° to its shortest bond (to S)", "isotope": "75As", "quadrupole_coupling_size_MHz": 117, "highest_NQR_line_MHz": 64.5}, "As2": {"Vzz_1e21_V_per_m2": 15.0, "asymmetry": 0.62, "Vzz_axis": "at 48° to its shortest bond (to S)", "isotope": "75As", "quadrupole_coupling_size_MHz": 112, "highest_NQR_line_MHz": 59.8}, "S1": {"Vzz_1e21_V_per_m2": -19.0, "asymmetry": 0.43, "isotope": "33S", "quadrupole_coupling_size_MHz": 31.8, "highest_NQR_line_MHz": 16.4}, "S2": {"Vzz_1e21_V_per_m2": -19.9, "asymmetry": 0.08, "isotope": "33S", "quadrupole_coupling_size_MHz": 33.4, "highest_NQR_line_MHz": 16.7}}}, "structure": {"cell": {"a": 5.505, "b": 8.375, "c": 9.6}, "sites": [["As", "4a", 0.152, 0.1911, 0.2017], ["As", "4a", 0.25, 0.7939, 0.2291], ["S", "4a", 0.2269, 0.0102, 0.3728], ["S", "4a", 0.2045, 0.6028, 0.3892]], "relaxed_in": "r²SCAN+rVV10", "starting_structure": "a calculated one from the Alexandria database"}, "ground_state": {"method": "r²SCAN+rVV10", "program": "dft", "energy_above_hull_meV_per_atom": 122, "magnetic_order": "none"}, "notes_on_the_results": {"notes": ["By Löwdin's projections, As1's p orbital along the axis of Vzz holds 0.77 electrons, and the two across it 1.04 each on average; As2's p orbital along the axis of Vzz holds 0.76 electrons, and the two across it 1.04 each on average. These counts move charge from anions to cations, so they compare only between sites with like neighbours, and to about 0.03 electron. In our tests such counts followed large changes of a gradient, but not always those of about 10%.", "The remaining notes are on the crystal's structure and ground state.", "The crystal's relaxation moved far from the starting structure.", "The crystal lies 122 meV per atom above another structure of this formula, a measured one (COD 4102905) in space group P2_1/c, made of separate As₄S₄ molecules."]}, "run_times": {"this_property": ["r²SCAN+rVV10 single point with electric field gradients (16 atoms, 90 k-points): 13 s on 16 vCPUs (AMD EPYC).", "r²SCAN+rVV10 single point (16 atoms, 90 k-points): 18 s on 16 vCPUs (AMD EPYC).", "Together these used 8.3 vCPU-minutes."]}}